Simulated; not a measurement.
{"fragment": "Si(CH3)3(OCH(CH2N(CH3)2)(CH3))", "formula": "SiC8H21NO", "face": "Cu(111)", "about": "Part of a network of reactions for the thermal atomic layer deposition of Cu on itself. The slab was cut from the crystal at rev-vdW-DF2's lattice (a = 3.608 Å), and is 6.2 Å thick, with its lowest 50% of atoms held. In rev-vdW-DF2's tests of this slab with Cl, CO and an adatom, a finer k-mesh than the energies' moved an energy of adsorption by up to 0.02 eV (1.4%), a wider cell (where the site was the same) by 0.03 eV (2.2%), and more held layers by 0.04 eV (3.0%), where the percentages are of those energies' mean size.", "method": "Plane-wave PAW DFT. rev-vdW-DF2 made the structures and vibrations, from starts that learned potentials proposed, and r²SCAN+rVV10, optB88-vdW and RPBE are single points on those structures. optB88-vdW is close kin to rev-vdW-DF2, so their agreement shows little, and RPBE has no dispersion, so it binds large fragments too weakly. A star marks what is adsorbed. Each fragment is alone in its cell on a clean face, where a film that grows is crowded and rough. Energies are electronic, with no zero-point energy unless they say so. The slab is Cu100, with its lowest 50 atoms held, in a cell of 1.41 nm² by 27.5 Å, with a dipole correction. Its k-mesh is 2×2 shifted for structures and 3×3 shifted for energies, which are extrapolated from a Gaussian smearing of 0.2 eV. Each energy had a search for lower electronic states. rev-vdW-DF2's also tested for a magnet, and the other methods have spin only where it found one. Free molecules and solids were relaxed in rev-vdW-DF2 too, in cells and meshes of their own, and each method has one cutoff for them and the slab. Atoms count as bonded within 1.22 times the sum of their covalent radii plus 0.1 Å, and hollows of different stacking aren't told apart. Wavenumbers are with the slab held still, so by the reduced mass the stretch of a bond to one of its atoms is too low, by up to about half where that atom is much the lighter.", "search": "The learned potential PET-MAD relaxed 112 starts, which were made by bringing the free molecule down onto the face, so a form that lies behind a barrier isn't among them. It then tried 96 changes to the lowest. Another learned potential relaxed 144 more starts. DFT relaxed 4 of the proposed structures.", "known_errors": ["Against 9 binding energies of H, O and small molecules on Ru, Rh and Ir, derived from measurements, the mean absolute error was 0.33 eV (29% of the mean size) in rev-vdW-DF2, 0.49 (43%) in r²SCAN+rVV10, 0.33 (29%) in optB88-vdW and 0.29 (25%) in RPBE. In rev-vdW-DF2, all of them were too strong. RPBE's error is mostly that of NH₃ and two alkanes, which it binds too weakly or not at all. In rev-vdW-DF2, 7 differences between them of over 0.2 eV (0.61 on average) were 25% off, and 100% had the right sign. So rev-vdW-DF2 missed our pass mark (0.2 eV and 25%, with differences under 50% off and 85% right in sign). Trends between faces are barely tested. No measured case had a halogen, a precursor or a large ligand, or was on Mo or a compound.", "A random 75 early fragments were searched again, about three times as hard and from another seed. In rev-vdW-DF2 that found a state over 0.1 eV lower (3% of a mean formation energy) in 6 of them, by at most 0.8 eV. The larger ones among them had had about 50 to 65 starts on PET-MAD, where later ones have 112."], "adsorption_energy_eV": {"reaction": "Si(CH3)3(OCH(CH2N(CH3)2)(CH3))(g) → Si(CH3)3(OCH(CH2N(CH3)2)(CH3))*", "rev-vdW-DF2": -0.94, "r²SCAN+rVV10": -1.25, "optB88-vdW": -1.15, "RPBE": 0.59, "range": "1.84 eV, 187% of their mean size (0.31 eV without RPBE)", "signs": "differ, but only by RPBE's"}, "formation_energy_eV": {"reaction": "8 CH4(g) + NH3(g) + H2O(g) + SiH4(g) → Si(CH3)3(OCH(CH2N(CH3)2)(CH3))* + 10 H2(g)", "rev-vdW-DF2": 3.48, "r²SCAN+rVV10": 3.75, "optB88-vdW": 3.14, "RPBE": 6.82, "range": "3.68 eV, 86% of their mean size (0.61 eV without RPBE)", "signs": "agree"}, "desorption": {"about": "Whole, by detailed balance with an ideal gas, assuming that every collision sticks with no barrier, on 15 sites a nm². It may react sooner. The adsorbate's atoms vibrate harmonically on a rigid slab, with imaginary modes and those under 50 cm⁻¹ raised to that, which understates the entropy of what is loosely bound.", "°C": [200, 300, 400], "rev-vdW-DF2_zero_point_change_on_adsorbing_eV": 0.03, "free_energy_of_adsorption_at_10_Pa_eV": {"rev-vdW-DF2": [0.52, 0.81, 1.1], "r²SCAN+rVV10": [0.21, 0.5, 0.79], "optB88-vdW": [0.31, 0.6, 0.89]}, "log10_rate_constant_per_s": {"rev-vdW-DF2": [9.3, 10.9, 11.9], "r²SCAN+rVV10": [6.0, 8.2, 9.6], "optB88-vdW": [7.1, 9.0, 10.4], "range": [3.3, 2.7, 2.3]}, "unbound_at_this_structure_or_too_weakly_bound_for_a_rate_in": ["RPBE"]}, "in_rev-vdW-DF2": {"bonded": "N to 1 Cu", "bonds_to_the_slab_Å": {"N10–Cu(s)": [2.26]}, "own_bonds_Å": {"C1–C5": 1.53, "C5–C7": 1.54, "C7–N10": 1.49, "N10–C11": 1.48, "N10–C15": 1.48, "C5–O19": 1.42, "O19–Si20": 1.67, "Si20–C21": 1.88, "Si20–C25": 1.87, "Si20–C29": 1.88}, "bader_charge_e": 0.03, "bader_charges_e": {"C1": 0.02, "C5": 0.54, "C7": 0.29, "N10": -0.94, "C11": 0.3, "C15": 0.3, "O19": -1.37, "Si20": 2.91, "C21": -0.72, "C25": -0.7, "C29": -0.72}, "work_function_eV": {"clean": 5.04, "with_it": 4.28}, "d_band_centre_of_the_bonded_atoms_when_clean_eV": -2.45, "largest_move_of_a_slab_atom_Å": 0.23, "wavenumbers_cm-1": "10 23 34 43 46 63 77 96 121 143 159 173 179 196 198 209 212 232 251 260 285 290 314 322 365 420 437 504 541 570 654 664 667 670 744 748 788 829 832 841 867 886 959 992 1004 1051 1074 1084 1114 1153 1159 1224 1230 1236 1243 1278 1297 1330 1342 1358 1382 1387 1391 1394 1396 1405 1409 1411 1412 1416 1428 1432 1440 1449 1450 2872 2892 2897 2910 2912 2917 2929 2940 2947 2967 2974 2975 2982 2998 3006 3009 3010 3014 3016 3017 3027", "structure_Å": "C1 0.00 0.00 4.63; H2 0.53 0.66 3.93; H3 0.40 -1.02 4.50; H4 0.21 0.33 5.65; C5 -1.51 0.00 4.37; H6 -1.95 -0.80 4.97; C7 -1.78 -0.26 2.87; H8 -0.98 -0.92 2.47; H9 -1.70 0.70 2.34; N10 -3.07 -0.90 2.49; C11 -3.14 -2.28 3.00; H12 -4.05 -2.76 2.61; H13 -2.27 -2.85 2.65; H14 -3.18 -2.31 4.10; C15 -4.22 -0.13 2.99; H16 -4.24 -0.10 4.10; H17 -4.18 0.90 2.61; H18 -5.15 -0.61 2.63; O19 -2.14 1.20 4.82; Si20 -1.90 2.83 4.58; C21 -3.37 3.51 3.63; H22 -3.34 4.61 3.59; H23 -3.38 3.15 2.59; H24 -4.33 3.22 4.10; C25 -1.85 3.59 6.29; H26 -0.99 3.22 6.86; H27 -2.76 3.35 6.86; H28 -1.76 4.69 6.24; C29 -0.33 3.25 3.64; H30 -0.26 2.73 2.67; H31 0.58 3.03 4.21; H32 -0.33 4.33 3.42; Cu(s) -3.11 -0.94 0.23"}, "run_times": ["a search for a fragment's poses with the learned potential PET-MAD (132 atoms): 1,393 s on 16 vCPUs (AMD EPYC).", "relaxations with a learned potential, and not DFT (132 atoms): 35 s on one shared H100.", "rev-vdW-DF2 relaxation of a slab, 5 runs (100 to 132 atoms): 52 to 1,072 s each on 16 vCPUs (AMD EPYC, Intel Xeon).", "rev-vdW-DF2 single point on a slab, with a search for lower electronic states, 2 runs (100 atoms): 37 to 1,438 s each on 16 vCPUs (AMD EPYC, Intel Xeon).", "r²SCAN+rVV10 single point on a slab, with a search for lower electronic states, 2 runs (100 to 132 atoms): 196 to 798 s each on 16 vCPUs (AMD EPYC, Intel Xeon).", "optB88-vdW single point on a slab, with a search for lower electronic states, 2 runs (100 to 132 atoms): 139 to 220 s each on 16 vCPUs (Intel Xeon).", "RPBE single point on a slab, with a search for lower electronic states, 2 runs (100 to 132 atoms): 89 to 171 s each on 16 vCPUs (Intel Xeon).", "a run of the DFT code that needed more memory (132 atoms): 867 s on 16 vCPUs (AMD EPYC).", "rev-vdW-DF2 single point on a slab, with a search for lower electronic states (132 atoms): 685 s on 32 vCPUs (Intel Xeon).", "rev-vdW-DF2 force constants of an adsorbate by finite differences in the DFT code, 6 runs (132 atoms): 927 to 1,555 s each on 16 vCPUs (AMD EPYC, Intel Xeon)."]}